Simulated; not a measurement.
{"formula": "La2Al3Si", "space_group": "Pmm2", "property": "plasma frequency and Fermi velocity", "method": {"name": "r²SCAN", "program": "The DFT code and BoltzTraP2 26.3.1", "known_error": "In our tests on 28 metals, its plasma frequencies missed the measured ones by 13% in the median and were mostly too high, most of all in the magnets Fe and FeSn, at 1.7 and 2.6 times the measured."}, "notes": ["BoltzTraP2 interpolated the bands from 600 irreducible k-points. The sums over the Fermi surface are at 300 K, without spin–orbit coupling. The plasma frequency is Drude's, unscreened. All electrons are taken to have one mean free path λ, which isn't calculated. Correlations that make electrons heavier are left out."], "values": {"plasma_frequency_eV": 3.15, "rms_fermi_velocity_1e5_m_per_s": 4.82, "resistivity_times_mean_free_path_1e-16_ohm_m2": 25.1, "lowest_plasma_frequency_eV": 2.77, "highest_plasma_frequency_eV": 3.55, "resistivity_times_mean_free_path_along_best_axis_1e-16_ohm_m2": 19.4, "resistivity_times_mean_free_path_along_worst_axis_1e-16_ohm_m2": 32.1}, "structure": {"cell": {"a": 4.349, "b": 4.463, "c": 7.535}, "sites": [["La", "1a", 0, 0, 0], ["La", "1c", 0.5, 0, 0.4856], ["Al", "1b", 0, 0.5, 0.3237], ["Al", "1b", 0, 0.5, 0.6619], ["Al", "1d", 0.5, 0.5, 0.8311], ["Si", "1d", 0.5, 0.5, 0.1587]], "relaxed_in": "r²SCAN", "starting_structure": "a calculated one from the Alexandria database"}, "ground_state": {"method": "r²SCAN", "program": "dft", "energy_above_hull_meV_per_atom": 8, "magnetic_order": "none"}, "notes_on_the_results": {"notes": ["The plasma frequency is 3.55 eV along a, 3.07 along c and 2.77 along b, with a root mean square of 3.15. On their own k-mesh, these sums have 0.40 states per eV and atom at the Fermi level.", "The resistivity times λ is 19.4 × 10⁻¹⁶ Ω m² along a, 27.4 along c and 32.1 along b, with a harmonic mean of 25.1."]}, "run_times": {"this_property": ["r²SCAN single point with band energies (6 atoms, 300 k-points, bands at 100 k-points): 16 s on 4 vCPUs (AMD EPYC).", "r²SCAN single point with band energies, 4 runs (6 atoms, 300 k-points): from 7 s (bands at 252 k-points) to 14 s (bands at 600 k-points) on 16 vCPUs (AMD EPYC), summing to 43 s.", "BoltzTraP2, band interpolation and Boltzmann transport, 3 runs (6 atoms, 4 bands): from 4 s (100 irreducible k-points) to 6 s (600 irreducible k-points) on 4 vCPUs (AMD EPYC), summing to 15 s.", "Together these used 14 vCPU-minutes."]}}